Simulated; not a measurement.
{"formula": "BaZnS2", "space_group": "Pnma", "property": "surface energy and band edges", "of": {"face": "(1 0 0)", "termination": "S, with Ba at 1.71 Å beneath it as cut"}, "method": {"name": "r²SCAN+rVV10 on a slab", "program": "dft"}, "notes": ["The cut isn't flat, but goes round some atoms.", "The cut breaks 10.8 Ba–S (3.15 to 3.50 Å) and 3.6 Zn–S (2.35 Å) bonds per nm², besides 3.6 Ba–S (3.82 Å) contacts, for the two new faces together.", "The slab is bare and stoichiometric. A learned potential (PET-OMat) chose its cut and starting positions, from which r²SCAN+rVV10 relaxed it.", "The remaining notes are on the crystal's structure and ground state.", "The gap in r²SCAN+rVV10 is typically 20 to 30% too narrow, by our tests."], "caution": "Some of these results are doubtful; see the notes after them.", "values": {"surface_energy_J_per_m2": null, "ionisation_energy_eV": null, "electron_affinity_eV": null}, "structure": {"cell": {"a": 7.008, "b": 4.023, "c": 13.862}, "sites": [["Ba", "4c", 0.2316, 0.25, 0.1272], ["Zn", "4c", 0.2569, 0.25, 0.8617], ["S", "4c", 0.0125, 0.25, 0.7454], ["S", "4c", 0.2553, 0.25, 0.4494]], "relaxed_in": "r²SCAN+rVV10", "starting_structure": "a calculated one from the Open Quantum Materials Database", "slab": {"atoms": 32, "thickness_A": 14.0, "surface_cell": {"a": 4.02, "b": 13.86, "gamma": 90.0}}}, "ground_state": {"method": "r²SCAN+rVV10", "program": "dft", "energy_above_hull_meV_per_atom": 27, "magnetic_order": "none"}, "notes_on_the_results": {"notes": ["More than 3.5 Å below the face, neighbouring atoms move 0.6 Å against each other as the slab relaxes, so it may no longer be a piece of this crystal. So its figures are unreliable, and none is given as a value."], "on_the_method": {"known_error": "None applies, since it gives no value."}}, "run_times": {"this_property": ["The learned potential PET-OMat, first guess at the structure, which DFT may not use (16 atoms): 13 s on 4 vCPUs (AMD EPYC).", "The learned potential PET-OMat, screening and relaxations of candidate slabs, 3 runs (at most 128 atoms): from 30 s (1 face) to 6.4 min (13 faces) on 16 vCPUs, summing to 8.0 min.", "r²SCAN+rVV10 relaxation in a fixed cell, 7 runs (cell with vacuum): from 8 s (16 atoms, 12 k-points, 5 steps) to 77 s (32 atoms, 8 k-points, 11 steps) on 16 vCPUs, summing to 4.0 min.", "r²SCAN+rVV10 single point, 6 runs (cell with vacuum): from 14 s to 42 s (both of those: 48 atoms, 10 k-points) on 16 vCPUs, summing to 2.4 min.", "r²SCAN+rVV10 single point, 7 runs: from 11 s (16 atoms, 6 k-points, cell with vacuum) to 38 s (32 atoms, 3 k-points, cell with vacuum) on 4 vCPUs (Intel Xeon), summing to 2.7 min.", "r²SCAN+rVV10 single point with band energies, 3 runs (cell with vacuum): from 41 s (32 atoms, 15 k-points, bands at 26 k-points) to 91 s (48 atoms, 10 k-points, bands at 21 k-points) on 16 vCPUs (Intel Xeon), summing to 3.2 min.", "r²SCAN+rVV10 single point with band energies, 2 runs (16 atoms, 30 k-points, bands at 1 k-point): 22 to 23 s each on 4 vCPUs (Intel Xeon).", "HSE06 single point with band energies (16 atoms, 30 k-points, bands at 1 k-point): 26 s on 16 vCPUs (Intel Xeon).", "HSE06 single point, 3 runs (cell with vacuum): from 10 s (16 atoms, 6 k-points) to 49 s (32 atoms, 3 k-points) on 16 vCPUs, summing to 74 s.", "Together these used 5.4 vCPU-hours.", "These runs were for 4 cuts of its faces together."]}}